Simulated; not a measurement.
{"formula": "K2Mn(SO4)2·2H2O", "space_group": "P-1", "property": "the band gap in LAK, TASK, mTASK or HLE17, semilocal stand-ins for a hybrid", "method": {"name": "a meta-GGA made for gaps, starting from the crystal as relaxed in r²SCAN+U (U = 1.7 eV on Mn)", "program": "VASP 6.6.1", "settings": {"functional": "mTASK"}, "run_in": "mTASK", "in_general": "Each meta-GGA is self-consistent on the ground state's structure and magnetic order, without spin–orbit coupling. Against measured gaps, our mean signed errors for s–p semiconductors and for insulators over 4.5 eV were: TASK +0.1 and −0.5 eV, mTASK +0.4 and +0.5, LAK −0.2 and −2.4, HLE17 −0.3 and −1.7, and r²SCAN −0.6 and −2.5. All were low for oxides with empty d shells, and TASK averaged −0.7 in oxides and fluorides. VASP gives the levels, and our own scripts find the band edges. Any check in GPAW calls Libxc through a wrapper of our own for LAK and HLE17, and makes some of its PAW files afresh."}, "structure": {"cell": {"a": 6.543, "b": 7.312, "c": 10.693, "alpha": 72.76, "beta": 74.07, "gamma": 69.93}, "sites": [["K", "2i", 0.2102, 0.249, 0.0994], ["K", "2i", 0.2635, 0.733, 0.43], ["Mn", "2i", 0.2465, 0.0321, 0.7496], ["H", "2i", 0.1616, 0.4315, 0.7173], ["H", "2i", 0.2638, 0.6563, 0.8612], ["H", "2i", 0.3694, 0.6769, 0.7082], ["H", "2i", 0.3659, 0.3355, 0.7923], ["S", "2i", 0.2559, 0.7748, 0.075], ["S", "2i", 0.2679, 0.2274, 0.4138], ["O", "2i", 0.0746, 0.3693, 0.36], ["O", "2i", 0.1113, 0.8752, 0.1846], ["O", "2i", 0.142, 0.6585, 0.0417], ["O", "2i", 0.1903, 0.1068, 0.5468], ["O", "2i", 0.235, 0.7271, 0.7721], ["O", "2i", 0.2931, 0.3187, 0.729], ["O", "2i", 0.3087, 0.9327, 0.9558], ["O", "2i", 0.3929, 0.087, 0.323], ["O", "2i", 0.4165, 0.3324, 0.4255], ["O", "2i", 0.4646, 0.6446, 0.1184]], "relaxed_in": "r²SCAN+U (U = 1.7 eV on Mn)", "starting_structure": "a measured one from the Crystallography Open Database"}, "values": {"band_gap_in_mTASK_in_eV": 6.67, "excess_of_the_least_direct_gap_over_the_band_gap_in_mTASK_in_eV": 0}, "notes_on_the_results": {"notes": ["Band gap in mTASK, by VASP, on the structure and in the magnetic order that r²SCAN+U gave: 6.67 eV, direct, at the zone-boundary point k = (0.5, 0.5, 0). Here k is in the reciprocal axes of the conventional cell.", "Band gap in r²SCAN+U itself, by our DFT code in the ground state: 4.80 eV, indirect, from the zone-boundary point k = (0.5, 0.5, 0) to Γ.", "Moments within atomic spheres in mTASK: Mn 4.40 μB (r²SCAN+U has 4.29)."]}, "run_times": {"this_calculation": ["VASP, mTASK ground state and band-edge search, including its r²SCAN start (38 atoms, 24 k-points, spin-polarised): 2.2 h on 16 vCPUs (AMD EPYC)."]}}